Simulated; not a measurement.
{"formula": "Ba6Te3SeS2", "space_group": "C2/m", "property": "point defect", "of": {"defect": "F on Te's site", "site": ["Te", "4g", 0, 0.3351, 0]}, "method": {"name": "r²SCAN+rVV10 supercell at one k-point, searched from several starting structures in PBEsol, corrected for its size, and set against HSE06's band edges", "program": "VASP 6.6.1, with our DFT code for the band edges and the permittivity, and pydefect 0.10.1 for the correction"}, "notes": ["Charges from +1 to −1 were calculated, in a supercell of 48 atoms whose images lie 12.6 Å apart. There, at one mean-value k-point, away from Γ, VASP relaxed eleven defect structures with PBEsol, and then, with r²SCAN+rVV10, the best at each charge that the defect held. A relaxation stops, often at its first step in the second functional, once it is predicted to gain under 4 meV more in the first or 8 meV in the second, and that gain is counted. One that runs out of steps may have up to 50 meV left. The size correction (after Kumagai and Oba) uses a static permittivity of 12.1 to 12.3 by axis. Of two sites it is on the one that is lowest at a charge of +1, by 0.28 eV in PBEsol. Its other charges were started only there, and on another site its levels may differ.", "Only the nearest neighbours are listed, so longer bonds may be left out.", "The remaining notes are on the crystal's structure and ground state.", "The gap in r²SCAN+rVV10 is typically 20 to 30% too narrow, by our tests.", "With spin–orbit coupling a gap in r²SCAN+rVV10 is usually too narrow, so it needn't be nearer the real one than the gap without."], "caution": "Some of these results are doubtful; see the notes after them.", "values": {"host_band_gap_eV": 2.35, "stable_charges": [1, 0], "transition_levels": [{"charges": "+1/0", "above_valence_band_eV": 2.31, "below_conduction_band_eV": 0.04, "kind": "shallow donor"}], "formation_energy_with_fermi_level_at_valence_band_top_eV": {"+1": -1.16, "0": 1.15}, "formation_energy_with_fermi_level_in_mid_gap_eV": 0.01, "growth_for_these_energies": {"favours_the_defect": "most", "chemical_potentials_from_elements_at_0_K_eV": {"F": -6.38, "Te": -4.23}, "in_equilibrium_with": ["the phases into which the crystal would decompose, in its place", "elemental Ba", "solid BaTe from the Materials Project", "solid Ba₂TeF₂ from Alexandria"]}}, "structure": {"cell": {"a": 8.233, "b": 14.259, "c": 8.277, "beta": 109.37}, "sites": [["Ba", "4i", 0.2376, 0, 0.729], ["Ba", "8j", 0.246, 0.3306, 0.73], ["Te", "2a", 0, 0, 0], ["Te", "4g", 0, 0.3351, 0], ["Se", "2d", 0, 0.5, 0.5], ["S", "4h", 0, 0.167, 0.5]], "relaxed_in": "r²SCAN+rVV10", "starting_structure": "a calculated one from the Alexandria database"}, "ground_state": {"method": "r²SCAN+rVV10", "program": "our DFT code", "energy_above_hull_meV_per_atom": 26, "magnetic_order": "none"}, "notes_on_the_results": {"notes": ["Aligned by the mean electrostatic potential, HSE06's valence-band top lies 0.28 eV below r²SCAN+rVV10's, and its conduction-band bottom 0.24 eV above r²SCAN+rVV10's, whose gap is 1.83 eV with the supercell's settings. These values leave out spin–orbit coupling, which narrows the ground state's gap by 0.23 eV. Unless it is said below, a deep level stays put while those edges move, so its depth changes by that edge's shift.", "The level (+1/0) is shallow: no deeper state of its electron was found by a search that began in PBEsol, and a hydrogen-like model with a calculated band mass of 0.39 free-electron masses binds it by roughly 0.036 eV.", "At a charge of +1, it has 3 Ba at 2.64 to 3.48 Å, where Te had 6 Ba at 3.44 to 3.48 Å (of which 3 Ba are now 3.71 to 4.26 Å away), and lies 0.9 Å off the site.", "These energies put the crystal 26 meV per atom above its competing phases of other formulas, which is within the functional's error, so it is taken as level with them, which narrows the chemical potentials' range or fixes them.", "At a charge of −1 the extra electrons spread widely from each of the search's usual starting structures that settled in PBEsol, whose conduction band lies too low. So four distorted starting structures were relaxed again at a k-point where that band lies 0.33 eV higher. None gave a settled structure with those electrons localised in the gap. A DX centre isn't ruled out.", "F₂ is taken as no richer than at 1000 K and 1 bar, and all else is at 0 K. With the Fermi level less than 1.16 eV above the valence-band top its energy is below zero, so it would form until it had pushed the Fermi level back."], "on_the_method": {"known_error": "Twenty donors' levels were 0.15 eV from measured ones on average, but the seven deeper than 0.1 eV were 0.4 off and the worst 1.4; formation energies were 0.5 eV off for Schottky and Frenkel pairs, nearly all in halides, and a like calculation of neutral oxygen vacancies was 0.8 eV off."}}, "run_times": {"this_property": ["Our DFT code, r²SCAN single point, 2 runs (12 atoms): 15 s (3×3×3 k-mesh) and 36 s (100 k-points) on 4 vCPUs (AMD EPYC).", "Our DFT code, r²SCAN single point with band energies, 3 runs (12 atoms, 3×3×3 k-mesh): from 11 s (bands at 47 k-points) to 21 s (bands at 75 k-points) on 16 vCPUs (AMD EPYC), summing to 43 s.", "Our DFT code, HSE06 single point with band energies (12 atoms, 3×3×3 k-mesh, bands at 3 k-points): 3.8 min on 16 vCPUs (Intel Xeon).", "Our DFT code, r²SCAN single point with band energies (12 atoms, 36 k-points, bands at 4 k-points): 29 s on 4 vCPUs (Intel Xeon).", "Our DFT code, r²SCAN DFPT Γ-point phonons, permittivity and Born charges with their ground state (12 atoms, 32 k-points, further k-points of its own for the field's response): 98 s on 16 vCPUs (Intel Xeon).", "pydefect, finite-size charge corrections, 10 runs: 2 to 4 s each on 4 vCPUs, summing to 25 s.", "Its runs, timed or not, include those on the perfect crystal, and any on an element, but not those behind its hull of competing phases."]}}